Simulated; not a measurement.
{"formula": "Ni5V(PO4)6", "space_group": "R3", "property": "effective masses", "method": {"name": "r²SCAN+U without spin–orbit coupling or phonons, as the bare bands' conductivity masses, averaged over each edge's carriers at 300 K", "program": "The DFT code and BoltzTraP2 26.3.1"}, "notes": ["A carrier's mass is the harmonic mean over directions.", "The distance to the next band is the least at one k-point, among the states within 0.1 eV of the edge.", "The moments are held in their order, which a real crystal may have lost at 300 K. Another order, even of nearly the same energy, can halve or double a heavy mass.", "Values are capped at 50 mₑ. A heavier mass is only rough, and the interpolation's noise can make it far too light.", "These masses can depend strongly on the U, and with the same U two codes differed by a quarter in one of our tests. Real carriers in such a crystal may hop as small polarons, which are left out.", "The remaining notes are on the crystal's structure and ground state.", "In our tests on oxides of divalent Mn or Ni, the gap in r²SCAN with a U was mostly too narrow, by up to 1.8 eV.", "r²SCAN+U can choose the wrong magnetic order, or give one to a crystal that really has none."], "caution": "Some of these results are doubtful; see the notes after them.", "values": {"electron_mass_mₑ": 11, "electron_masses_by_direction_mₑ": {"in the ab plane": 7.5, "along c": "over 50"}, "electron_density_of_states_mass_mₑ": 6.3, "effective_density_of_conduction_states_at_300_K_per_cm3": 3.9e+20, "distance_to_the_next_conduction_band_of_its_spin_eV": 0.13, "hole_mass_mₑ": "over 50", "hole_masses_by_direction_mₑ": {"in the ab plane": "over 50", "along c": "over 50"}, "hole_density_of_states_mass_mₑ": 19, "effective_density_of_valence_states_at_300_K_per_cm3": 2.1e+21, "distance_to_the_next_valence_band_of_its_spin_eV": 0.0}, "structure": {"cell": {"a": 8.494, "c": 20.244}, "sites": [["Ni", "3a", 0, 0, 0], ["Ni", "3a", 0, 0, 0.1393], ["Ni", "3a", 0, 0, 0.2792], ["Ni", "3a", 0, 0, 0.5037], ["Ni", "3a", 0, 0, 0.6428], ["V", "3a", 0, 0, 0.7868], ["P", "9b", 0.0002, 0.7016, 0.3933], ["P", "9b", 0.0033, 0.2971, 0.893], ["O", "9b", 0.01, 0.8097, 0.4531], ["O", "9b", 0.0427, 0.1994, 0.5724], ["O", "9b", 0.0543, 0.2192, 0.9514], ["O", "9b", 0.1365, 0.6723, 0.997], ["O", "9b", 0.1582, 0.4805, 0.4981], ["O", "9b", 0.156, 0.4875, 0.8764], ["O", "9b", 0.1595, 0.668, 0.7343], ["O", "9b", 0.1762, 0.157, 0.7196]], "relaxed_in": "r²SCAN+U (U = 2.4 eV on Ni and 1 eV on V)", "starting_structure": "a calculated one from the Alexandria database"}, "ground_state": {"method": "r²SCAN+U", "program": "dft", "energy_above_hull_meV_per_atom": 120, "magnetic_order": "antiferromagnetic"}, "notes_on_the_results": {"notes": ["Electrons: 7.51 mₑ in the ab plane and 21000 along c, with a harmonic mean of 11.3. Their density-of-states mass, with all bands and valleys, is 6.28 mₑ. At the edge's own wavevector, the next band of its spin lies 0.28 eV higher. Among the states within 0.1 eV of the edge, that vertical distance falls to about 0.13 eV.", "Holes: 56 mₑ in the ab plane and 1700 along c, with a harmonic mean of 82. Their density-of-states mass, with all bands and valleys, is 19.3 mₑ. At the edge's own wavevector, the next band of its spin lies 0.09 eV lower. Among the states within 0.1 eV of the edge, that vertical distance falls to zero.", "The gap of these bands, 0.28 eV, is well under HSE06's, 0.85, but HSE06 can overstate the gaps of such compounds, so either may be the nearer.", "The real crystal may be a metal, without these band edges.", "The magnetic cell is twice as large as the crystal's primitive cell. That folds the bands, so the next band can be the same one, brought from another wavevector."], "on_the_method": {"known_error": "We have no test on magnets or on bands as narrow as its electrons' and holes', whose masses depend strongly on the functional and the U, and whose real carriers often hop as small polarons."}}, "run_times": {"this_property": ["r²SCAN+U single point with band energies, 8 runs (72 atoms, 49 k-points, spin-polarised): from 39 s (bands at 1 k-point) to 11 min (bands at 160 k-points) on 16 vCPUs (AMD EPYC), summing to 46 min.", "BoltzTraP2, band interpolation and Boltzmann transport (72 atoms, 36 bands, 95 irreducible k-points): 9 s on 4 vCPUs (AMD EPYC).", "Together these used 12 vCPU-hours."]}}